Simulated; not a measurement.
{"formula": "InGeWO6", "space_group": "P4_2nm", "property": "lattice thermal conductivity", "of": {"temperature_K": 300}, "method": {"name": "the phonons' Boltzmann equation with three-phonon, four-phonon and isotope scattering but none by spins, and wave-like tunnelling between branches, on forces from r²SCAN+U", "program": "The DFT code, phono3py 4.13 and FourPhonon 1.3, with our own scripts for the force constants", "known_error": "In our test of r²SCAN near 300 K on 44 crystals that are bonded in three dimensions, it lay typically 13% above single crystals' measured values and 50% above polycrystals', and one in ten was off by a factor of 2. None of those was a metal or a magnet, or held hydrogen."}, "notes": ["The conductivity is a mean over directions, for the perfect lattice as it is at 0 K, whether or not that survives to this temperature.", "The force constants were fitted to the forces in 78 randomly displaced supercells, with Born charges found by perturbation theory with PBEsol+U, on the crystal as relaxed in that, with a U of 6.2 eV on W.", "The forces are those of the antiferromagnetic state that was calculated, at 0 K. Heat that the spins carry is left out, and so is their scattering of phonons. That scattering would lower the lattice's part, above all where the spins are disordered. In our test at 300 K, MnF₂, MnO and MnTe, and NiO and Fe₂O₃ with a U, came out at 0.7 to 1.4 times their measured conductivities, but Cr₂O₃ at 3.4 times.", "The strongest bonds set the cubic forces' share, which says little of a loosely held atom.", "The carriers' medians are weighted by the heat that each mode carries, and that of the free path needn't be the product of the other two. These medians follow whichever modes still carry the heat, so more scattering can raise them.", "Branches are counted from the lowest at each wavevector.", "The phonons' mesh has 405 wavevectors, and a listed mode's share of the heat is that of all its equivalent wavevectors together. The modes nearest Γ also stand for the longer waves that the mesh misses, so their shares, and those of the lowest frequencies, depend on the mesh.", "Tunnelling between branches is in the conductivity, and is left out of the shares of the heat and of the medians.", "The crystal is taken as perfectly ordered, and any mixing of its elements on one kind of site, as in a solid solution, would usually lower the conductivity, and greatly if their masses differ widely.", "The heat capacity and the diffusivity too are the vibrations' alone.", "Wavevectors q are in the reciprocal axes of the conventional cell.", "The values leave out spin–orbit coupling.", "The remaining notes are on the crystal's structure and ground state.", "The gap in r²SCAN+U may be too narrow, but a U on Mo or W can also open a gap in a crystal that is really a metal.", "The magnetic orders were compared without spin–orbit coupling, which is strong on W, and can change which is lowest.", "r²SCAN+U can choose the wrong magnetic order, or give one to a crystal that really has none.", "A U can give moments to a compound with one d electron that really has none, as it does the metal SrVO₃, and VO₂, whose ions really pair."], "values": {"conductivity_W_per_m_K": 15, "conductivity_by_axis_W_per_m_K": {"a": 15, "b": 15, "c": 15}, "isotopically_pure_conductivity_W_per_m_K": 15, "conductivity_in_100_nm_grains_W_per_m_K": 8.7, "conductivity_by_axis_within_one_100_nm_grain_W_per_m_K": {"a": 9.1, "b": 9.1, "c": 8.0}, "frequency_below_which_heat_is_carried_in_100_nm_grains_cm-1": {"50%": 98, "90%": 235}, "percent_of_heat_by_the_lowest_three_branches_in_100_nm_grains": 53, "lattice_thermal_diffusivity_mm2_per_s": 5.4, "isochoric_heat_capacity_MJ_per_m3_K": 2.76, "heat_carriers": {"median_free_path_nm": 64, "median_speed_km_per_s": 3.4, "median_lifetime_ps": 16, "percent_of_heat_capacity_that_carries_half_the_heat": 1.0}, "frequency_below_which_heat_is_carried_cm-1": {"50%": 76, "90%": 188}, "percent_of_heat_by_frequency_cm-1": {"0 to 50": 21, "50 to 100": 46, "100 to 150": 19, "150 to 200": 5, "200 to 250": 3, "250 to 300": 2, "over 300": 4}, "percent_of_heat_by_branch": {"1": 29, "2": 19, "3": 21, "4": 6, "5": 5, "6": 2, "7 to 54": 18}, "modes_that_carry_the_most_heat": [{"branch": 3, "at": "q = (1/9, 0, 1/5)", "equivalent_wavevectors": 8, "frequency_cm-1": 73, "speed_km_per_s": 6.6, "lifetime_ps": 26, "percent_of_heat": 5.1}, {"branch": 3, "at": "q = (1/9, 0, 0)", "equivalent_wavevectors": 4, "frequency_cm-1": 50, "speed_km_per_s": 6.1, "lifetime_ps": 44, "percent_of_heat": 4.6}, {"branch": 1, "at": "q = (1/9, 0, 0)", "equivalent_wavevectors": 4, "frequency_cm-1": 29, "speed_km_per_s": 3.5, "lifetime_ps": 120, "percent_of_heat": 4.0}, {"branch": 1, "at": "q = (1/9, 0, 1/5)", "equivalent_wavevectors": 8, "frequency_cm-1": 38, "speed_km_per_s": 3.5, "lifetime_ps": 73, "percent_of_heat": 3.9}, {"branch": 3, "at": "q = (0, 0, 1/5)", "equivalent_wavevectors": 2, "frequency_cm-1": 54, "speed_km_per_s": 7.5, "lifetime_ps": 54, "percent_of_heat": 3.4}, {"branch": 2, "at": "q = (1/9, 0, 1/5)", "equivalent_wavevectors": 8, "frequency_cm-1": 48, "speed_km_per_s": 4.4, "lifetime_ps": 26, "percent_of_heat": 2.2}, {"branch": 1, "at": "q = (2/9, 1/9, 0)", "equivalent_wavevectors": 8, "frequency_cm-1": 60, "speed_km_per_s": 5.1, "lifetime_ps": 22, "percent_of_heat": 2.0}, {"branch": 1, "at": "q = (1/9, 1/9, 1/5)", "equivalent_wavevectors": 8, "frequency_cm-1": 39, "speed_km_per_s": 2.8, "lifetime_ps": 62, "percent_of_heat": 2.0}], "heat_capacity_weighted_anharmonic_linewidth_percent_of_frequency": 1.4, "cubic_forces_at_classical_thermal_displacements_percent_of_harmonic": 13, "four_phonon_percent_of_heat_carrying_phonons_scattering": 3, "tunnelling_percent_of_conductivity": 3}, "structure": {"cell": {"a": 4.609, "c": 9.372}, "sites": [["In", "2a", 0, 0, 0], ["Ge", "2a", 0, 0, 0.3343], ["W", "2a", 0, 0, 0.6657], ["O", "4c", 0.1799, 0.1799, 0.4962], ["O", "4c", 0.2047, 0.2047, 0.1841], ["O", "4c", 0.2117, 0.2117, 0.825]], "relaxed_in": "r²SCAN+U (U = 3 eV on W)", "starting_structure": "a calculated one from the Alexandria database"}, "ground_state": {"method": "r²SCAN+U", "program": "dft", "energy_above_hull_meV_per_atom": 35, "magnetic_order": "antiferromagnetic"}, "notes_on_the_results": {"notes": ["The conductivity would be 3% higher without four-phonon scattering, and unchanged in the relaxation-time approximation.", "Our own correction for the longest sound waves, which phono3py's mesh samples poorly, gives 14% of the conductivity.", "The grains' walls are taken to scatter every phonon. The conductivity in grains includes 0.46 W/(m K) of tunnelling, which was calculated again with the walls' scattering added to the modes' widths. The values by axis within one grain include tunnelling.", "Tunnelling isn't calculated again for the mean values without four-phonon scattering and with one isotope of each element, but is held at 0.45 W/(m K).", "By the fitted force constants, the lowest optical mode at Γ is 94 cm⁻¹, moving the atoms mostly perpendicular to c, with 53% of its kinetic energy on W and 41% on In; and the lowest mode of the waves that double the cell, at Z, is 58 cm⁻¹, moving the atoms mostly perpendicular to c, with 38% of its kinetic energy on W, 34% on In, 15% on O and 14% on Ge. A mode can be low because its atoms are heavy, so these shares needn't show which atom is held most loosely.", "A separate calculation of its harmonic spectrum, by frozen waves, found no imaginary mode at its own wavevectors."]}, "run_times": {"this_property": ["Drawing of randomly displaced supercells: 2 s on 4 vCPUs (AMD EPYC).", "r²SCAN+U single point, 82 runs (spin-polarised): from 12 s (54 atoms, 6 k-points) to 59 s (90 atoms, 2×2×2 k-mesh) on 16 vCPUs (AMD EPYC), summing to 42 min.", "PBEsol+U single point, 5 runs (18 atoms, spin-polarised): from 12 s (32 k-points, light settings) to 34 s (192 k-points) on 4 vCPUs (AMD EPYC), summing to 1.7 min.", "PBEsol+U search for the lowest filling of the orbitals, 2 runs (18 atoms, 16 k-points, spin-polarised, light settings): 10 to 39 s each on 4 vCPUs (AMD EPYC).", "PBEsol+U relaxation (18 atoms, 75 k-points, spin-polarised, 6 steps): 16 s on 16 vCPUs (AMD EPYC).", "PBEsol+U single point with band energies, 3 runs (18 atoms, 192 k-points, spin-polarised): from 19 s to 26 s (both of those: bands at 53 k-points) on 16 vCPUs (AMD EPYC), summing to 70 s.", "PBEsol+U DFPT permittivity and Born charges with their ground state (18 atoms, 64 k-points, further k-points of its own for the field's response, spin-polarised): 33 s on 16 vCPUs (AMD EPYC).", "phono3py and FourPhonon, phonon Boltzmann transport with three-phonon scattering and randomly sampled four-phonon processes, after a fit of force constants to given forces (18 atoms, 405 three-phonon q-points): 3.7 min on 16 vCPUs (AMD EPYC).", "Together these used 13 vCPU-hours."]}}